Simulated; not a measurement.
{"formula": "Y2AlB2", "space_group": "Cmmm", "property": "orbital make-up of the electronic states", "method": {"name": "r²SCAN, with Löwdin's projections of the states", "program": "our DFT code", "known_error": "In our tests on 61 crystals, our DFT code and VASP agreed within 0.05 eV on a centre and 1 point on a share nine times in ten, but another choice of orbitals often changes a share by 10 to 60% of itself, and typically moves a centre by 0.1 eV, or by 0.3 for an early metal's d and 0.7 for a metal's p."}, "notes": ["Our DFT code projects the states on free atoms' orbitals, made orthogonal by Löwdin's method, and our own script averages over energy, so counts and shares are approximate.", "A shell's centre is the mean energy of the middle 80% of its filled states, over all its element's atoms, and its marks are the means around their 10% and 90% points. Its count includes its share of the bonds, so a formally empty shell has one too.", "Energies are from the Fermi level, and states are counted down to −17 eV. A shell may have gaps between its marks, so its centre is a mean and needn't be a level. Weight in a distant band can pull a mark far out, and the centre too.", "Densities of states are of both spins, and are converged to about 5%, except beside narrow peaks and in dips. Those at the Fermi level are averaged over about 0.1 eV, so beside a steep edge they take in its tail.", "The rest of the states lies in shells that aren't named, such as most elements' outer s, or in no orbital, as between the atoms. Most metals' empty p shells aren't projected on, so their neighbours' counts and shares take in part of that weight.", "The d shell of Y is wide enough to take in part of the neighbours' states, so its weight in the filled states and at the Fermi level can be too high."], "structure": {"cell": {"a": 3.311, "b": 12.839, "c": 3.878}, "sites": [["Y", "4i", 0, 0.1369, 0], ["Al", "2c", 0.5, 0, 0.5], ["B", "4j", 0, 0.2793, 0.5]], "relaxed_in": "r²SCAN", "starting_structure": "a calculated one from the Open Quantum Materials Database"}, "values": {"filled_shells": {"Y 4d": {"electrons_per_atom": 2.1, "centre_eV": -2.29, "lower_mark_eV": -6.7, "upper_mark_eV": -0.3}, "Al 3p": {"electrons_per_atom": 2.1, "centre_eV": -2.04, "lower_mark_eV": -5.1, "upper_mark_eV": -0.6}, "B 2p": {"electrons_per_atom": 2.5, "centre_eV": -3.01, "lower_mark_eV": -7.0, "upper_mark_eV": -0.8}}, "states_at_the_fermi_level_per_eV_per_atom": 0.34, "mean_states_per_eV_per_atom_in_ranges_from_the_fermi_level": {"−1.5 to 0 eV": 0.52, "−0.3 to 0 eV": 0.39, "0 to 0.3 eV": 0.3, "0 to 1.5 eV": 0.31}, "shares_at_the_fermi_level_percent": {"Y 4d": 61, "B 2p": 22, "Al 3p": 12, "the rest": 5}, "states_at_the_fermi_level_per_eV_per_atom_of_its_element": {"Y 4d": 0.51, "Al 3p": 0.2, "B 2p": 0.19}}, "ground_state": {"method": "r²SCAN", "program": "our DFT code", "energy_above_hull_meV_per_atom": 71, "magnetic_order": "none"}, "notes_on_the_results": {"notes": ["Within 1.5 eV of the Fermi level the density of states, per eV and atom and averaged over about 0.1 eV, is highest (0.63) at −0.45 eV. Within 1.5 eV of the Fermi level it is lowest (0.27) at +0.95 eV."]}, "run_times": {"this_property": ["Our DFT code, r²SCAN single point with density of states (5 atoms, 1,089 k-points, 6,800-point k-mesh for the density of states): 14 s on 16 vCPUs (AMD EPYC)."]}}